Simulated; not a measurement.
{"formula": "IrV3O9", "space_group": "C2/c", "property": "surface energy and band edges", "of": {"face": "(0 0 1)", "termination": "half a plane of IrO, with O at 0.73 Å beneath it as cut"}, "method": {"name": "r²SCAN+U (U = 1 eV on V) on a slab, with HSE06 for the band edges that are marked so", "program": "dft", "known_error": "In our tests on ten faces, ionisation energies were on average 0.4 eV off in HSE06 and 0.8 in r²SCAN, and up to 1.1 and 1.7 too low (MgO), and seven faces' affinities 0.3 and 0.4 eV off on average, and up to 0.9 and 1.2; the surface energy is untested. No slab in those tests had a U."}, "notes": ["The band edges are the crystal's own, and leave out the face's states in the gap.", "The cut leaves half of one plane on each side, and a face that ends in a whole plane can have very different values.", "The cut breaks 6.1 Ir–O (1.98 to 1.99 Å) and 2.0 V–O (1.76 Å) bonds per nm², for the two new faces together.", "With a U, the d or f electrons at a face may have several states, and no other was sought.", "The slab is bare and stoichiometric. A learned potential (PET-OMat) chose its cut and starting positions, from which r²SCAN+U relaxed it, with its middle held. A reconstruction may have been missed.", "The values leave out spin–orbit coupling.", "The remaining notes are on the crystal's structure and ground state.", "In our tests on oxides, the gap in r²SCAN with a U missed measured ones by 0.5 eV on average, and was about as often too wide as too narrow."], "caution": "Some of these results are doubtful; see the notes after them.", "structure": {"cell": {"a": 14.066, "b": 6.984, "c": 10.05, "beta": 125.99}, "sites": [["Ir", "4c", 0.25, 0.25, 0], ["V", "4e", 0, 0.4751, 0.25], ["V", "8f", 0.1223, 0.1002, 0.1815], ["O", "4a", 0, 0, 0], ["O", "8f", 0.0734, 0.3271, 0.1958], ["O", "8f", 0.1023, 0.3916, 0.9099], ["O", "8f", 0.1619, 0.0391, 0.8421], ["O", "8f", 0.2319, 0.1254, 0.1618]], "relaxed_in": "r²SCAN+U (U = 1 eV on V)", "starting_structure": "a calculated one from the Alexandria database", "slab": {"atoms": 156, "thickness_A": 24.4, "surface_cell": {"a": 7.85, "b": 12.62, "gamma": 97.5}}}, "values": {"surface_energy_J_per_m2": 1.21, "ionisation_energy_eV": 6.33, "electron_affinity_eV": 5.54, "ionisation_energy_hse06_eV": 6.61, "electron_affinity_hse06_eV": 4.96, "gap_at_face_eV": 0.12, "empty_surface_states_below_conduction_bottom_eV": 0.67, "tensile_surface_stress_averaged_over_directions_N_per_m": -0.1, "outer_atoms_move_out_from_slab_middle_A": {"O": -0.72, "Ir": -0.89}}, "ground_state": {"method": "r²SCAN+U", "program": "dft", "energy_above_hull_meV_per_atom": 17, "magnetic_order": "none"}, "notes_on_the_results": {"notes": ["Relaxing forms new V–O bonds of 1.78 Å in place of severed ones.", "It moves O atoms by up to 1.8 Å, so the values are of a face that has rearranged, and may no longer end as it was cut.", "The band edges in HSE06 rest on its gap for the crystal, of 1.65 eV. In our tests on eight semiconductors of Ru or Ir, HSE06's gaps were 0.3 eV wider than measured on average, and r²SCAN's were the nearer in six.", "HSE06 was run on a mesh that is coarse for a slab with no gap, so its band edges are less sure.", "The surface stress isn't converged with thickness: a thinner slab gives 0.2 N/m.", "Another cut of this face gives 0.97 J/m², as the mean of its two sides."]}, "run_times": {"this_property": ["The learned potential PET-OMat, first guess at the structure, which DFT may not use (26 atoms): 10 s on 4 vCPUs (Intel Xeon).", "The learned potential PET-OMat, screening and relaxations of candidate slabs, 4 runs: from 4.7 min (at most 200 atoms, 1 face) to 19 min (at most 128 atoms, 13 faces) on 16 vCPUs, summing to 36 min.", "r²SCAN+U single point, 8 runs: from 34 s (26 atoms, 90 k-points) to 8.9 min (52 atoms, 60 k-points) on 4 vCPUs, summing to 25 min.", "r²SCAN+U single point, 5 runs: from 5 s (26 atoms, 560 k-points) to 25 s (156 atoms, 35 k-points, cell with vacuum) on one H100 GPU, summing to 56 s.", "r²SCAN+U single point, 11 runs: from 38 s (78 atoms, 6 k-points, cell with vacuum) to 12 min (156 atoms, 35 k-points, cell with vacuum) on 16 vCPUs (AMD EPYC), summing to 48 min.", "r²SCAN+U relaxation in a fixed cell, 3 runs (104 atoms, cell with vacuum): from 9 s (6 k-points, 9 steps) to 14 s (6 k-points, 16 steps) on one H100 GPU, summing to 33 s.", "r²SCAN+U relaxation in a fixed cell, 6 runs (cell with vacuum): from 2.0 min (78 atoms, 12 k-points, 8 steps) to 16 min (156 atoms, 15 k-points, 9 steps) on 16 vCPUs (AMD EPYC), summing to 37 min.", "r²SCAN+U relaxation in a fixed cell (52 atoms, 12 k-points, cell with vacuum, 8 steps): 2.4 min on 4 vCPUs (Intel Xeon 6975P-C).", "r²SCAN+U single point with band energies, 4 runs (cell with vacuum): from 79 s (78 atoms, 15 k-points, bands at 14 k-points) to 17 min (156 atoms, 35 k-points, bands at 17 k-points) on 16 vCPUs (AMD EPYC), summing to 34 min.", "r²SCAN+U single point with band energies, 2 runs (26 atoms, bands at 1 k-point): 16 s (60 k-points) and 30 s (45 k-points) on 4 vCPUs.", "HSE06 single point with band energies (26 atoms, 45 k-points, bands at 3 k-points): 50 s on 16 vCPUs (AMD EPYC).", "HSE06 single point, 4 runs (6 k-points, cell with vacuum): from 2.2 min (52 atoms) to 13 min (104 atoms) on 16 vCPUs (AMD EPYC), summing to 35 min.", "Together these used 53 vCPU-hours and 89 s of an H100.", "These runs were for 5 cuts of its faces together."]}}